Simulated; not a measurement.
{"formula": "KSbS2", "space_group": "C2/c", "property": "surface energy and band edges", "of": {"face": "(0 0 1)", "termination": "S, with KSb at 0.15 Å beneath it as cut"}, "method": {"name": "r²SCAN+rVV10 on a slab, with HSE06 for the band edges that are marked so", "program": "dft", "known_error": "In our tests on ten faces, ionisation energies were on average 0.4 eV off in HSE06 and 0.8 in r²SCAN, and up to 1.1 and 1.7 too low (MgO), and seven faces' affinities 0.3 and 0.4 eV off on average, and up to 0.9 and 1.2; the surface energy is untested."}, "notes": ["The band edges are the crystal's own, and leave out the face's states in the gap.", "The cut breaks 5.1 K–S (3.19 Å) and 5.1 Sb–S (2.76 Å) bonds per nm², for the two new faces together.", "The slab is bare and stoichiometric. A learned potential (PET-OMat) chose its cut and starting positions, from which r²SCAN+rVV10 relaxed it, with its middle held. A reconstruction may have been missed.", "The values leave out spin–orbit coupling.", "The remaining notes are on the crystal's structure and ground state.", "The gap in r²SCAN+rVV10 is typically 20 to 30% too narrow, by our tests."], "structure": {"cell": {"a": 8.845, "b": 8.908, "c": 6.871, "beta": 122.15}, "sites": [["K", "4e", 0, 0.14, 0.25], ["Sb", "4e", 0, 0.5962, 0.25], ["S", "8f", 0.2037, 0.425, 0.2235]], "relaxed_in": "r²SCAN+rVV10", "starting_structure": "a calculated one from the Materials Project", "slab": {"atoms": 32, "thickness_A": 23.3, "surface_cell": {"a": 6.28, "b": 6.28, "gamma": 90.4}}}, "values": {"surface_energy_J_per_m2": 0.26, "ionisation_energy_eV": 4.85, "electron_affinity_eV": 3.15, "ionisation_energy_hse06_eV": 5.1, "electron_affinity_hse06_eV": 2.89, "gap_at_face_eV": 1.49, "empty_surface_states_below_conduction_bottom_eV": 0.21, "tensile_surface_stress_averaged_over_directions_N_per_m": 0.2, "outer_atoms_move_out_from_slab_middle_A": {"S": -0.02}}, "ground_state": {"method": "r²SCAN+rVV10", "program": "dft", "energy_above_hull_meV_per_atom": 0, "magnetic_order": "none"}, "run_times": {"this_property": ["The learned potential PET-OMat, first guess at the structure, which DFT may not use (8 atoms): 8 s on 4 vCPUs (AMD EPYC).", "The learned potential PET-OMat, screening and relaxations of candidate slabs, 3 runs (at most 128 atoms): from 37 s (1 face) to 2.0 min (13 faces) on 16 vCPUs, summing to 3.3 min.", "r²SCAN+rVV10 relaxation in a fixed cell (24 atoms, 9 k-points, cell with vacuum, 9 steps): 2.5 min on 4 vCPUs (Intel Xeon Platinum 8124M).", "r²SCAN+rVV10 single point, 4 runs: from 6 s (8 atoms, 54 k-points) to 49 s (24 atoms, 16 k-points, cell with vacuum) on 4 vCPUs (Intel Xeon 6975P-C), summing to 75 s.", "r²SCAN+rVV10 relaxation in a fixed cell, 5 runs (9 k-points, cell with vacuum): from 17 s (24 atoms, 7 steps) to 26 s (32 atoms, 5 steps) on 16 vCPUs (AMD EPYC), summing to 1.8 min.", "r²SCAN+rVV10 single point, 5 runs (cell with vacuum): from 9 s (24 atoms, 12 k-points) to 18 s (32 atoms, 16 k-points) on 16 vCPUs (AMD EPYC), summing to 62 s.", "r²SCAN+rVV10 single point, 3 runs (24 atoms, 4 k-points, cell with vacuum): 16 to 22 s each on 4 vCPUs (AMD EPYC), summing to 59 s.", "r²SCAN+rVV10 single point with band energies, 3 runs (bands at 20 k-points, cell with vacuum): from 28 s (32 atoms, 12 k-points) to 44 s (32 atoms, 16 k-points) on 16 vCPUs (AMD EPYC), summing to 1.7 min.", "r²SCAN+rVV10 single point with band energies (8 atoms, 36 k-points, bands at 1 k-point): 6 s on 4 vCPUs (AMD EPYC).", "HSE06 single point with band energies (8 atoms, 36 k-points, bands at 2 k-points): 12 s on 16 vCPUs (AMD EPYC).", "HSE06 single point, 3 runs (24 atoms, 4 k-points, cell with vacuum): 19 to 26 s each on 16 vCPUs (AMD EPYC), summing to 65 s.", "Together these used 2.8 vCPU-hours.", "These runs were for 3 cuts of its faces together."]}}